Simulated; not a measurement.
{"formula": "Y3Ag2Ga", "space_group": "P4/mmm", "property": "optical response and colour of a metal", "method": {"name": "r²SCAN", "program": "dft", "known_error": "In our tests on 21 metals, its reflectance near 633 nm missed the measured one by 4 percentage points in the median, but by 19 to 28 in copper, TiN and AuAl₂, and in an earlier test by 38 in VN."}, "notes": ["The spectrum is that of independent particles, without local fields or spin–orbit coupling. The free electrons' damping isn't calculated, but taken as 0.1 eV. The transitions between bands are smeared by 0.1 eV, and their lifetimes, which would smooth peaks and dips, are left out.", "A reflectance is a flat surface's at normal incidence, and the colour is that of its mirror reflection in daylight. They and ε are means over polarisations. The film is free-standing and has that mean ε, and the sunlight is AM1.5G. The sphere is far smaller than the wavelength, and a value for a range is a mean over photon energy. The dip is the lowest clear local minimum from 390 to 750 nm, and its place is only rough.", "r²SCAN puts the filled d bands of Ag too high, so any transitions from them begin too low, in a true metal by some tenths of an eV.", "The lowest plasmon is taken as the first energy at which ε₁ rises through zero with an ε₂ under 2, or under 5 if that zero is sharp. The strongest peak of energy loss can lie far higher. Over 8 eV ε₁ often grazes zero, so the plasmon can be many eV wide, and another zero could have counted. Its energy hasn't been tested against measurement."], "structure": {"cell": {"a": 3.592, "c": 10.913}, "sites": [["Y", "1a", 0, 0, 0], ["Y", "2g", 0, 0, 0.3378], ["Ag", "2h", 0.5, 0.5, 0.17], ["Ga", "1d", 0.5, 0.5, 0.5]], "relaxed_in": "r²SCAN", "starting_structure": "a calculated one from the Alexandria database"}, "values": {"unscreened_plasma_energy_of_free_electrons_eV": 3.62, "least_unscreened_plasma_energy_over_polarisations_eV": 3.12, "polarisation_of_plasmon_and_onset": "across c", "lowest_plasmon_eV": 11.88, "interband_onset_eV": null, "reflectance_percent": {"450 nm": 40, "550 nm": 53, "633 nm": 57, "650 nm": 57}, "permittivity_at_633_nm": {"ε1": -5.0, "ε2": 16}, "dip_in_reflectance": {"wavelength_nm": 440, "reflectance_percent": 40}, "interband_ε2": {"0.5 eV": 68, "0.75 eV": 48, "1 eV": 26, "1.25 eV": 22, "1.5 eV": 23, "2 eV": 15, "3 eV": 9.9, "5 eV": 4.8}, "plasmonic_quality_−ε1/ε2_at_633_nm": 0.31, "colour_CIELAB": {"L*": 78, "a*": 0, "b*": 13, "C*": 13}, "sunlight_absorbed_by_an_opaque_piece_percent": 43, "daylight_through_a_10_nm_film_percent": 34, "width_of_hyperbolic_range_eV": 0.0, "absorption_of_a_small_sphere_in_water_um2_per_um3": {"400 to 700 nm": 23, "700 to 1350 nm": 6.3}, "mean_interband_ε2_from_800_to_2500_nm": 35}, "ground_state": {"method": "r²SCAN", "program": "dft", "energy_above_hull_meV_per_atom": 27, "magnetic_order": "none"}, "notes_on_the_results": {"notes": ["The free electrons' plasma energy is 3.62 eV (3.8 across c and 3.1 along c). The plasmon is given for light polarised across c, where the crystal conducts best. That polarisation's ε₁ first rises through zero at 1.25 eV, but with an ε₂ of 22 that is too damped to count as a plasmon. The lowest zero that is sharp, or has little loss, is the plasmon at 11.88 eV.", "Up to 8 eV, the mean ε₂ of the transitions between bands has local peaks of 69 at 0.5 eV and 6.3 at 5.7 eV. For light polarised across c, the ε₂ of the transitions between bands is already over 1 at 0.3 eV, the lowest energy that is looked at, so no onset is given. A clear window, in which it stays under 1 just above the plasmon, is looked for only where the plasmon lies under 5 eV.", "At 633 nm, depending on the polarisation, it reflects 59% across c and 53% along c, a contrast of 6 points.", "Between 0.5 and 5 eV, a small sphere of it in water absorbs with its most prominent peak at 4.92 eV, where its cross-section for each volume is 82 μm² per μm³ and ε is −1.4 + 5.2i for the polarisation that absorbs most. The sphere's plasmon needs ε₁ near −3.5 and a small ε₂.", "From 3.15 eV to 3.45 eV, ε₁ is negative for one polarisation and positive for another, and that is the widest of several such stretches. But to count as hyperbolic it has to be larger in size than ε₂ in both, and no such range is 0.05 eV wide. Within that stretch it comes nearest at 3.24 eV, where ε is 0.80 + 10i across c and −0.90 + 12i along c."]}, "run_times": {"this_property": ["r²SCAN single point with independent-particle optics (6 atoms, 432 k-points, 99 bands, k·p interpolation between the k-points): 50 s on 4 vCPUs (AMD EPYC)."]}}